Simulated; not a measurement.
{"formula": "LiSr3TaO6", "space_group": "R-3c", "property": "large polarons", "method": {"name": "r²SCAN, by Fröhlich's model and Feynman's solution of it, from the band masses, the Born charges and the vibrations at Γ", "program": "dft", "known_error": "In our tests on six simple semiconductors and halides, the electrons' coupling lay within 20% of the value that follows from measurements in five (listed by Devreese, arXiv:cond-mat/0004497) and was half of it in CuCl (whose measured phonon we took from memory), and holes, edges of d or f bands and compounds of Pb, Bi or Po weren't tested."}, "notes": ["Spin–orbit coupling is left out. Where an edge is made of the levels of Ta, other than s levels, it can change that carrier's mass severalfold, and the other values change with the mass.", "Masses are in electron masses, at the polar phonons' energy from each band edge, and α is the Fröhlich coupling. The model leaves out short-range forces, which can trap a carrier whatever its α.", "Here k is in the reciprocal vectors of the cell that is given.", "The remaining notes are on the crystal's structure and ground state.", "In a wide-gap oxide of Ti, V, Nb, Ta, Mo or W, the gap in r²SCAN is typically 0 to 15% below the measured edge of absorption, by our tests."], "structure": {"cell": {"a": 9.81, "c": 11.176}, "sites": [["Li", "6a", 0, 0, 0.25], ["Sr", "18e", 0.3521, 0, 0.25], ["Ta", "6b", 0, 0, 0], ["O", "36f", 0.0246, 0.1761, 0.3957]], "relaxed_in": "r²SCAN", "starting_structure": "a calculated one from the Materials Project"}, "values": {"electron_frohlich_coupling": 3.5, "electron_polaron_binding_meV": 236, "electron_polaron_mass_m_e": 2.7, "hole_frohlich_coupling": 5.97, "hole_polaron_binding_meV": null, "hole_polaron_mass_m_e": null, "mean_longitudinal_polar_phonon_meV": 64}, "ground_state": {"method": "r²SCAN", "program": "dft", "energy_above_hull_meV_per_atom": 0, "magnetic_order": "none"}, "notes_on_the_results": {"notes": ["ε∞ is 3.69 and ε₀ is 20.6, and 1/ε∞ − 1/ε₀, as a mean over directions, is 0.222. The longitudinal polar modes that screen most lie between 43 and 84 meV.", "Electrons, at the zone-boundary point k = (0.5, 0.5, 0): the conductivity mass is 1.1, and α uses ⟨√m⟩² = 1.1. Summed over the polar modes, α is 3.50, and with a mean phonon of 64 meV the length √(ħ/2mω) is 7.3 Å. The polaron is bound by 236 meV, and its mass is 2.7. With the band's anisotropy, the coupling adds to the polaron's mass, to first order, as α = 3.88 would in a round band. By direction and band, the masses run from about 0.62 to 2.1 or more, so one mass stands for them only roughly. Another valley at Γ, 0.12 eV further from the gap, is left out.", "Holes, at the zone-boundary point k = (0.5, 0.5, 0): the conductivity mass is 3.6, and α uses ⟨√m⟩² = 3.3. Summed over the polar modes, α is 5.97, and with a mean phonon of 64 meV the length √(ħ/2mω) is 4.3 Å. The polaron is bound by 428 meV, and its mass is 31. With the band's anisotropy, the coupling adds to the polaron's mass, to first order, as α = 6.88 would in a round band. By direction and band, the masses run from about 1.7 to 11 or more, so one mass stands for them only roughly. The polaron's binding and mass count as no value, since so strongly coupled a carrier may well trap itself and hop, which a large polaron's model doesn't describe. The conductivity mass and the polaron's mass are unsure, since they depend on how the band is interpolated and averaged between the calculated directions. Another valley at a point near k = (0, 0, 1.29), 0.06 eV further from the gap, is left out.", "Each band within 0.12 eV of an edge is calculated out to 0.4 Å⁻¹ from it, and interpolated smoothly between the calculated directions. The conductivity mass is from the carriers' mean squared speed in those bands, by Boltzmann's weights. Their kT is set to two fifths of the phonons' energy, so that a parabolic band's current would be carried at that energy.", "For the coupling and the range of masses, a band is taken as a parabola in each direction, which understates α and the polaron's mass where it flattens further out. Where it doesn't reach the phonons' energy, the parabola is fitted where it comes nearest to that, and is rough. In the coupling, a split-off band counts by its Boltzmann factor at 300 K, or is left out if it's over 0.04 eV away and flat in some direction. A polaron's mass is the conductivity mass times the factor that Feynman's whole solution gives for the ellipsoid that best fits its band."]}, "run_times": {"this_property": ["r²SCAN DFPT Γ-point phonons, permittivity and Born charges with their ground state (22 atoms, 32 k-points, further k-points of its own for the field's response): 31 s on 16 vCPUs (AMD EPYC).", "r²SCAN single point with band energies (22 atoms, 32 k-points, bands at 105 k-points): 15 s on 16 vCPUs (AMD EPYC).", "r²SCAN single point with band energies, 4 runs (22 atoms, 32 k-points): from 9 s (bands at 3 k-points) to 11 s (bands at 6 k-points) on 4 vCPUs (AMD EPYC), summing to 39 s.", "Together these used 15 vCPU-minutes."]}}